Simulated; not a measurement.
{"formula": "BaNi2Al9", "space_group": "P6/mmm", "property": "vacancy", "of": {"defect": "Ba vacancy", "charge": 0}, "method": {"name": "r²SCAN supercell, relaxed in a fixed cell", "program": "dft", "known_error": "In 25 pure metals the vacancy's energy was 0.3 eV from the measured one on average and up to 1.1 eV off; no alloy or metallic compound was checked, and of magnetic compounds only two oxides, whose O vacancies were 0.3 and 0.9 eV too high."}, "notes": ["It is in a supercell of 72 atoms that repeats every 11.2 Å.", "In the compound the chemical potential of Ba is at most its element's, and wherever it is lower, the vacancy costs less by as much."], "structure": {"cell": {"a": 7.907, "c": 3.954}, "sites": [["Ba", "1a", 0, 0, 0], ["Ni", "2c", "1/3", "2/3", 0], ["Al", "3f", 0.5, 0, 0], ["Al", "6m", 0.2145, 0.429, 0.5]], "relaxed_in": "r²SCAN", "starting_structure": "a calculated one from the Materials Project"}, "values": {"formation_energy_with_its_atom_put_in_its_element_eV": 2.02, "the_same_with_no_atom_moved_eV": 2.16, "element_as": "bcc Ba (space group Im-3m)", "change_of_net_moment_muB": 0.0}, "ground_state": {"method": "r²SCAN", "program": "dft", "energy_above_hull_meV_per_atom": 0, "magnetic_order": "none"}, "notes_on_the_results": {"notes": ["Relaxing moves the nearest atoms: 18 Al by between 0.06 Å inwards and 0.05 Å outwards; 2 Ba by 0.10 Å inwards.", "A learned potential (PET-OMat) gave DFT its first guess, and found no other low minimum by pushing the atoms around this vacancy."]}, "run_times": {"this_property": ["The learned potential PET-OMat, relaxations of a supercell with a vacancy (71 atoms, 1 defect position): 39 s on 16 vCPUs (AMD EPYC).", "r²SCAN relaxation in a fixed cell, 2 runs (3×3×3 k-mesh, 4 steps): 22 s (71 atoms) and 22 s (72 atoms) on 16 vCPUs (AMD EPYC).", "r²SCAN single point, 5 runs: from 15 s (71 atoms, 3×3×3 k-mesh) to 52 s (12 atoms, 1,050 k-points) on 16 vCPUs (AMD EPYC), summing to 2.9 min.", "r²SCAN single point (12 atoms, 162 k-points): 11 s on 4 vCPUs (AMD EPYC).", "Together these used 69 vCPU-minutes.", "Its runs, timed or not, include those on the perfect crystal, but not any shared ones behind its element's energy."]}}